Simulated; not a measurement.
{"formula": "Ba2HfO4", "space_group": "I4/mmm", "property": "infrared spectrum", "method": {"name": "r²SCAN, from the harmonic vibrations at Γ and the Born charges", "program": "dft", "known_error": "In our tests of r²SCAN on 200 measured infrared and Raman lines of 41 crystals, half of the frequencies were within 1.6% and nine in ten within 7%, soft ones worst, but no intensity was compared with a measurement."}, "notes": ["By symmetry, the optical modes are 2A1g + 2Eg, seen in Raman spectra alone; 3A2u + 4Eu, seen in infrared spectra alone; and B2u, seen in neither.", "The lines are at their harmonic, transverse frequencies. Stability away from Γ wasn't calculated. Only some are described one by one, mostly the strongest. Intensities are areas, averaged over directions and for a mole of the formula as it's written. A relative one has the largest as 100, and is null where symmetry forbids the line. Brackets give the direction of the field that is absorbed. Only the main shares of the kinetic energy are given. A line with no motion named may still stretch bonds.", "The values leave out spin–orbit coupling.", "The remaining notes are on the crystal's structure and ground state.", "The gap in r²SCAN is typically 20 to 30% too narrow, by our tests."], "values": {"infrared_active_lines": 7, "strongest_line_cm-1": 291, "its_intensity_km_per_mol": 1708, "total_intensity_km_per_mol": 6783, "highest_polar_longitudinal_frequency_cm-1": 640, "lines": [{"frequency_cm-1": 86, "symmetry": "Eg", "relative_intensity": null, "raman_active": true, "kinetic_energy": "Ba 99%"}, {"frequency_cm-1": 104, "symmetry": "Eu (⊥ c)", "relative_intensity": 43, "raman_active": false, "kinetic_energy": "Ba 44%, O 29%, Hf 27%"}, {"frequency_cm-1": 138, "symmetry": "A2u (∥ c)", "relative_intensity": 13, "raman_active": false, "kinetic_energy": "Ba 46%, Hf 39%"}, {"frequency_cm-1": 165, "symmetry": "Eu (⊥ c)", "relative_intensity": 69, "raman_active": false, "kinetic_energy": "O 68%, Hf 29%"}, {"frequency_cm-1": 227, "symmetry": "Eu (⊥ c)", "relative_intensity": 76, "raman_active": false, "kinetic_energy": "O 92%"}, {"frequency_cm-1": 291, "symmetry": "A2u (∥ c)", "relative_intensity": 100, "raman_active": false, "kinetic_energy": "O 73%, Hf 27%", "motion": "stretches Hf–O"}, {"frequency_cm-1": 439, "symmetry": "A2u (∥ c)", "relative_intensity": 20, "raman_active": false, "kinetic_energy": "O 100%", "motion": "stretches Hf–O"}, {"frequency_cm-1": 532, "symmetry": "Eu (⊥ c)", "relative_intensity": 75, "raman_active": false, "kinetic_energy": "O 99%", "motion": "stretches Hf–O"}, {"frequency_cm-1": 544, "symmetry": "A1g", "relative_intensity": null, "raman_active": true, "kinetic_energy": "O 100%", "motion": "stretches Hf–O"}], "all_absorbing_lines_cm-1": [104, 138, 165, 227, 291, 439, 532], "their_relative_intensities": [43, 13, 69, 76, 100, 20, 75]}, "structure": {"cell": {"a": 4.167, "c": 13.482}, "sites": [["Ba", "4e", 0, 0, 0.3523], ["Hf", "2a", 0, 0, 0], ["O", "4c", 0, 0.5, 0], ["O", "4e", 0, 0, 0.1561]], "relaxed_in": "r²SCAN", "starting_structure": "a calculated one from the Materials Project"}, "ground_state": {"method": "r²SCAN", "program": "dft", "energy_above_hull_meV_per_atom": 0, "magnetic_order": "none"}, "notes_on_the_results": {"notes": ["The Born charges, as means over directions and each element's atoms, are 2.68 for Ba, 5.41 for Hf and −2.69 for O."]}, "run_times": {"this_property": ["r²SCAN DFPT Γ-point phonons, permittivity and Born charges with their ground state (7 atoms, 72 k-points, 72-point k-mesh for the field's response in a reduced basis): 5.0 min on 4 vCPUs (AMD EPYC)."]}}